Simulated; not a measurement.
{"formula": "Mg3PdO2(BO3)2", "space_group": "C2/m", "property": "surface energy and band edges", "of": {"face": "(1 0 0)", "termination": "O, with Mg at 0.11 Å, O at 0.24 Å and B at 0.71 Å beneath it as cut"}, "method": {"name": "r²SCAN on a slab, with HSE06 for the band edges that are marked so", "program": "dft", "known_error": "In our tests on ten faces, ionisation energies were on average 0.4 eV off in HSE06 and 0.8 in r²SCAN, and up to 1.1 and 1.7 too low (MgO), and seven faces' affinities 0.3 and 0.4 eV off on average, and up to 0.9 and 1.2; the surface energy is untested."}, "notes": ["The cut breaks 12.4 Mg–O (2.10 Å) bonds per nm², for the two new faces together.", "The slab is bare and stoichiometric. A learned potential (PET-OMat) chose its cut and starting positions, from which r²SCAN relaxed it, with its middle held. A reconstruction may have been missed.", "The remaining notes are on the crystal's structure and ground state.", "In our tests on compounds of Rh, Ir, Pd, Pt or Au with oxygen or a halogen, the gap in r²SCAN was typically 30 to 50% narrower than HSE06's, which may itself be too wide."], "values": {"surface_energy_J_per_m2": 0.67, "ionisation_energy_eV": 6.82, "electron_affinity_eV": 4.89, "ionisation_energy_hse06_eV": 7.59, "electron_affinity_hse06_eV": 4.66, "gap_at_face_eV": 1.93, "tensile_surface_stress_averaged_over_directions_N_per_m": 2.0, "outer_atoms_move_out_from_slab_middle_A": {"O": -0.05}}, "structure": {"cell": {"a": 16.832, "b": 3.09, "c": 5.203, "beta": 90.39}, "sites": [["Mg", "2a", 0, 0, 0], ["Mg", "4i", 0.1847, 0, 0.3356], ["Pd", "2d", 0, 0.5, 0.5], ["B", "4i", 0.3508, 0, 0.1585], ["O", "4i", 0.0591, 0, 0.3428], ["O", "4i", 0.3086, 0, 0.3801], ["O", "4i", 0.3227, 0, 0.9169], ["O", "4i", 0.4362, 0, 0.1715]], "relaxed_in": "r²SCAN", "starting_structure": "a guess, made by putting other elements into another crystal's structure, and relaxing or resizing it with learned potentials", "slab": {"atoms": 42, "thickness_A": 25.2, "surface_cell": {"a": 3.09, "b": 5.2, "gamma": 90.0}}}, "ground_state": {"method": "r²SCAN", "program": "dft", "energy_above_hull_meV_per_atom": 0, "magnetic_order": "none"}, "run_times": {"this_property": ["The learned potential PET-OMat, first guess at the structure, which DFT may not use (14 atoms): 14 s on 4 vCPUs (Intel Xeon).", "The learned potential PET-OMat, screening and relaxations of candidate slabs, 3 runs (at most 128 atoms): from 1.8 min (1 face) to 9.8 min (14 faces) on 16 vCPUs (AMD EPYC), summing to 15 min.", "r²SCAN relaxation in a fixed cell, 6 runs (cell with vacuum): from 18 s (28 atoms, 24 k-points, 5 steps) to 91 s (84 atoms, 12 k-points, 6 steps) on 16 vCPUs (Intel Xeon), summing to 4.9 min.", "r²SCAN single point, 5 runs: from 6 s (14 atoms, 84 k-points) to 14 s (28 atoms, 28 k-points, cell with vacuum) on 4 vCPUs (AMD EPYC), summing to 53 s.", "r²SCAN single point, 7 runs (cell with vacuum): from 15 s (56 atoms, 6 k-points) to 69 s (84 atoms, 20 k-points) on 16 vCPUs (Intel Xeon), summing to 4.1 min.", "r²SCAN single point with band energies, 3 runs (cell with vacuum): from 24 s (42 atoms, 28 k-points, bands at 37 k-points) to 2.1 min (84 atoms, 20 k-points, bands at 20 k-points) on 16 vCPUs (Intel Xeon), summing to 4.2 min.", "r²SCAN single point with band energies, 2 runs (14 atoms, bands at 1 k-point): 3 s (64 k-points) and 4 s (100 k-points) on 4 vCPUs (AMD EPYC).", "HSE06 single point with band energies (14 atoms, 100 k-points, bands at 7 k-points): 33 s on 16 vCPUs (Intel Xeon).", "HSE06 single point, 3 runs (cell with vacuum): from 20 s (28 atoms, 12 k-points) to 2.0 min (56 atoms, 6 k-points) on 16 vCPUs (Intel Xeon), summing to 4.2 min.", "Together these used 8.8 vCPU-hours.", "These runs were for 3 cuts of its faces together."]}}